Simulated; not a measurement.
{"formula": "AuScSnTe3", "space_group": "P2_1/m", "property": "electric field gradients and quadrupole couplings", "method": {"name": "r²SCAN+rVV10", "program": "dft", "known_error": "These runs use's own PAW data, which differ from the ground state's."}, "notes": ["The gradients are for atoms at rest. Vzz is the tensor's principal value of largest size. A coupling is the size of eQVzz/h, for the isotope's tabulated quadrupole moment Q (Stone, IAEA, INDC(NDS)-0833, 2021). A site's number counts its element's sites in the structure's order.", "Spin–orbit coupling is left out, which can move the gradients at and beside Au, Sn and Te. In our tests it moved some heavy elements' by next to nothing, and Bi's in Bi₂Se₃ by over half.", "The remaining notes are on the crystal's structure and ground state.", "Without spin–orbit coupling, a narrow gap in r²SCAN+rVV10 of a compound of Sb, Te, Hg or Tl can be too wide as well as too narrow."], "values": {"sites": {"Au": {"Vzz_1e21_V_per_m2": 16.7, "asymmetry": 0.66, "Vzz_axis": "at 76° to its shortest bond (to Te)", "isotope": "197Au", "quadrupole_coupling_size_MHz": 221, "highest_NQR_line_MHz": 118}, "Sc": {"Vzz_1e21_V_per_m2": 0.65, "asymmetry": 0.06, "isotope": "45Sc", "quadrupole_coupling_size_MHz": 3.45, "highest_NQR_line_MHz": 0.74}, "Sn": {"Vzz_1e21_V_per_m2": 4.85, "asymmetry": 0.43}, "Te1": {"Vzz_1e21_V_per_m2": 29.6, "asymmetry": 0.06}, "Te2": {"Vzz_1e21_V_per_m2": -16.6, "asymmetry": 0.08}, "Te3": {"Vzz_1e21_V_per_m2": 20.6, "asymmetry": 0.58}}}, "structure": {"cell": {"a": 8.104, "b": 4.185, "c": 10.332, "beta": 107.69}, "sites": [["Au", "2e", 0.1063, 0.25, 0.0992], ["Sc", "2e", 0.7151, 0.25, 0.6807], ["Sn", "2e", 0.3014, 0.25, 0.7866], ["Te", "2e", 0.0484, 0.25, 0.343], ["Te", "2e", 0.5667, 0.25, 0.3783], ["Te", "2e", 0.7021, 0.25, 0.9649]], "relaxed_in": "r²SCAN+rVV10", "starting_structure": "a calculated one from the Alexandria database"}, "ground_state": {"method": "r²SCAN+rVV10", "program": "dft", "energy_above_hull_meV_per_atom": 72, "magnetic_order": "none"}, "notes_on_the_results": {"notes": ["By Löwdin's projections in the DFT code, Au's d orbitals hold 9.75 electrons, and dxy + dx²−y² − (dxz + dyz)/2 − dz² is −0.02, with z along the axis of Vzz. These counts move charge from anions to cations, so they compare only between sites with like neighbours, and to about 0.03 electron. A positive imbalance makes Vzz more positive, but uneven p orbitals, which aren't counted, often outweigh it.", "The gradient at Au is less sure than the known error says. Those of linear gold(I) were 11 to 38% too small, and those of square-planar gold(III) up to 1.9 mm/s off, most of all where the measured one is near zero."]}, "run_times": {"this_property": ["r²SCAN+rVV10 single point with electric field gradients (12 atoms, 120 k-points): 44 s on 4 vCPUs (Intel Xeon).", "r²SCAN+rVV10 single point (12 atoms, 120 k-points): 14 s on 16 vCPUs (AMD EPYC).", "Together these used 6.7 vCPU-minutes."]}}